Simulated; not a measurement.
{"formula": "YRhSb", "space_group": "Pnma", "property": "optical response and colour of a metal", "method": {"name": "r²SCAN", "program": "dft", "known_error": "In our tests on 21 metals, its reflectance near 633 nm missed the measured one by 4 percentage points in the median, but by 19 to 28 in copper, TiN and AuAl₂, and in an earlier test by 38 in VN."}, "notes": ["The spectrum is that of independent particles, without local fields or spin–orbit coupling. The free electrons' damping isn't calculated, but taken as 0.1 eV. The transitions between bands are smeared by 0.1 eV, and their lifetimes, which would smooth peaks and dips, are left out.", "A reflectance is a flat surface's at normal incidence, and the colour is that of its mirror reflection in daylight. They and ε are means over polarisations. The film is free-standing and has that mean ε, and the sunlight is AM1.5G. The sphere is far smaller than the wavelength, and a value for a range is a mean over photon energy.", "The lowest plasmon is taken as the first energy at which ε₁ rises through zero with an ε₂ under 2, or under 5 if that zero is sharp. The strongest peak of energy loss can lie far higher. Over 8 eV ε₁ often grazes zero, so the plasmon can be many eV wide, and another zero could have counted. Its energy hasn't been tested against measurement."], "structure": {"cell": {"a": 7.175, "b": 4.531, "c": 7.824}, "sites": [["Y", "4c", 0.009, 0.25, 0.2021], ["Rh", "4c", 0.3061, 0.25, 0.9174], ["Sb", "4c", 0.1947, 0.25, 0.5917]], "relaxed_in": "r²SCAN", "starting_structure": "a calculated one from the Open Quantum Materials Database"}, "values": {"unscreened_plasma_energy_of_free_electrons_eV": 3.65, "least_unscreened_plasma_energy_over_polarisations_eV": 3.07, "polarisation_of_plasmon_and_onset": "along b", "lowest_plasmon_eV": 16.32, "interband_onset_eV": null, "reflectance_percent": {"450 nm": 41, "550 nm": 40, "633 nm": 41, "650 nm": 41}, "permittivity_at_633_nm": {"ε1": 5.5, "ε2": 13}, "interband_ε2": {"0.5 eV": 30, "0.75 eV": 16, "1 eV": 12, "1.25 eV": 16, "1.5 eV": 14, "2 eV": 12, "3 eV": 12, "5 eV": 9.2}, "colour_CIELAB": {"L*": 70, "a*": 1, "b*": 0, "C*": 1}, "sunlight_absorbed_by_an_opaque_piece_percent": 54, "daylight_through_a_10_nm_film_percent": 35, "width_of_hyperbolic_range_eV": 0.0, "absorption_of_a_small_sphere_in_water_um2_per_um3": {"400 to 700 nm": 15, "700 to 1350 nm": 8.3}, "mean_interband_ε2_from_800_to_2500_nm": 16}, "ground_state": {"method": "r²SCAN", "program": "dft", "energy_above_hull_meV_per_atom": 0, "magnetic_order": "none"}, "notes_on_the_results": {"notes": ["The free electrons' plasma energy is 3.65 eV (3.3 along a, 4.4 along b and 3.1 along c). The plasmon is given for light polarised along b, where the crystal conducts best. That polarisation's ε₁ first rises through zero at 1.38 eV, but with an ε₂ of 9.7 that is too damped to count as a plasmon. The lowest zero that is sharp, or has little loss, is the plasmon at 16.32 eV.", "Up to 8 eV, the mean ε₂ of the transitions between bands has a local peak of 17 at 1.3 eV. For light polarised along b, the ε₂ of the transitions between bands is already over 1 at 0.3 eV, the lowest energy that is looked at, so no onset is given. A clear window, in which it stays under 1 just above the plasmon, is looked for only where the plasmon lies under 5 eV.", "At 633 nm, by axis, ε is −0.37 + 17i along a, 7.5 + 8.2i along b and 9.4 + 12i along c. Depending on the polarisation, it reflects 52% along a, 33% along b and 40% along c, a contrast of 19 points.", "The absorption of a small sphere of it in water has no strong, clear peak between 0.5 and 5 eV, but rises to 44 μm² per μm³ by 5 eV. The sphere's plasmon needs ε₁ near −3.5 and a small ε₂.", "From 0.84 eV to 1.38 eV, ε₁ is negative for one polarisation and positive for another, and that is the widest of several such stretches. But to count as hyperbolic it has to be larger in size than ε₂ in both, and no such range is 0.05 eV wide. Within that stretch it comes nearest at 1.01 eV, where ε is 8.8 + 12i along a, −8.7 + 11i along b and −0.75 + 16i along c."]}, "run_times": {"this_property": ["r²SCAN single point with independent-particle optics (12 atoms, 224 k-points, 112-point k-mesh for the optics, 201 bands, k·p interpolation between the k-points): 2.4 min on 4 vCPUs (AMD EPYC)."]}}